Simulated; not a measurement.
{"formula": "RuMo2Se4", "space_group": "P-1", "property": "point defect", "of": {"defect": "Sb on Se's site", "site": ["Se", "2i", 0.1222, 0.285, 0.8825]}, "method": {"name": "r²SCAN supercell at one k-point, searched from several starting structures in PBEsol, corrected for its size, and set against HSE06's band edges", "program": "VASP 6.6.1, with our DFT code for the band edges and the permittivity, and pydefect 0.10.1 for the correction", "known_error": "Twenty-four acceptors' levels were 0.26 eV from measured ones on average, and mostly too deep; formation energies were 0.5 eV off for Schottky and Frenkel pairs, nearly all in halides, and a like calculation of neutral oxygen vacancies was 0.8 eV off."}, "notes": ["This method has missed carriers that trap themselves on low-spin Co in its oxides, so it may miss one on Ru here, and a level near a band edge may in truth be deeper.", "Only the nearest neighbours are listed, so longer bonds may be left out."], "caution": "Some of these results are doubtful; see the notes after them.", "values": {"host_band_gap_eV": 0.91, "stable_charges": [0, -1], "transition_levels": [{"charges": "0/-1", "above_valence_band_eV": 0.26, "below_conduction_band_eV": 0.66}], "formation_energy_with_fermi_level_at_valence_band_top_eV": {"0": 1.11, "-1": 1.37}, "formation_energy_with_fermi_level_in_mid_gap_eV": 0.91, "growth_for_these_energies": {"favours_the_defect": "most", "chemical_potentials_from_elements_at_0_K_eV": {"Sb": -0.31, "Se": -1.12}, "in_equilibrium_with": ["elemental Mo", "solid MoSe₂ from the Materials Project", "solid RuSb₂ from the Materials Project"]}, "unpaired_electrons": {"0": 1, "-1": 0}}, "structure": {"cell": {"a": 6.705, "b": 6.709, "c": 6.814, "alpha": 92.14, "beta": 94.38, "gamma": 94.02}, "sites": [["Ru", "2i", 0.0504, 0.4108, 0.238], ["Mo", "2i", 0.0845, 0.7625, 0.448], ["Mo", "2i", 0.2633, 0.4589, 0.5906], ["Se", "2i", 0.1222, 0.285, 0.8825], ["Se", "2i", 0.2304, 0.1311, 0.3809], ["Se", "2i", 0.2769, 0.7873, 0.7835], ["Se", "2i", 0.3705, 0.6265, 0.2716]], "relaxed_in": "r²SCAN", "starting_structure": "a calculated one from the Materials Project"}, "ground_state": {"method": "r²SCAN", "program": "our DFT code", "energy_above_hull_meV_per_atom": 0, "magnetic_order": "none"}, "notes_on_the_results": {"notes": ["Charges from +1 to −1 were calculated, in a supercell of 56 atoms whose images lie 10.9 Å apart. There, at one mean-value k-point, away from Γ, VASP relaxed eleven defect structures with PBEsol, and then, with r²SCAN, the best at each charge that the defect held. A relaxation stops, often at its first step in the second functional, once it is predicted to gain under 4 meV more in the first or 8 meV in the second, and that gain is counted. One that runs out of steps may have up to 50 meV left. The size correction (after Kumagai and Oba) uses a static permittivity of 13.6 to 18.0 by axis. Of three sites it is on the one that is lowest at a charge of −1, by 0.11 and 0.22 eV in PBEsol. Its other charges were started only there, and on another site its levels may differ. Of the four sites that Se has, only three were calculated.", "Aligned by the mean electrostatic potential, HSE06's valence-band top lies 0.16 eV below r²SCAN's, and its conduction-band bottom 0.16 eV above r²SCAN's, whose gap is 0.59 eV with the supercell's settings. Unless it is said below, a deep level stays put while those edges move, so its depth changes by that edge's shift.", "At a charge of 0 the hole has a wide orbital made of the band's own states, so that hole's energy is counted from the valence-band top, and moves with it from r²SCAN to HSE06.", "At a charge of −1, it has 2 Ru at 2.68 to 2.77 Å and 2 Mo at 2.70 Å, where Se had 2 Ru at 2.55 to 2.63 Å and 2 Mo at 2.55 Å. At a charge of 0, with one unpaired electron and 39% of the atoms' spin on one Mo and one Sb, it has 2 Ru at 2.65 to 2.75 Å and 2 Mo at 2.68 to 2.80 Å, where Se had 2 Ru at 2.55 to 2.63 Å and 2 Mo at 2.55 Å.", "The following capture's numbers are only for information, and aren't settled, since a carrier has a wide orbital, which so small a cell confines. At a charge of 0 the defect can capture an electron from the conduction-band bottom, which frees 0.66 eV. The atoms then move, by 1.8 amu^½ Å in mass-weighted distance, and give 0.09 eV to phonons, so the emission peaks at 0.57 eV. By the forces that set off that motion, the phonons' mean energy is 22 meV, and so the Huang–Rhys factor is 4.2. That makes the band 0.11 eV wide at half its height in the cold, and 0.17 eV at 300 K. The two states' parabolas cross 0.87 eV up, which is the classical barrier to capture without light. Any error in HSE06's gap passes into these energies.", "With the Fermi level at the valence-band top, the formation energy is 1.13 eV at a charge of +1. By these runs that charge is never stable, and in a larger cell the defect may not keep it.", "The remaining notes are on the crystal's structure and ground state.", "At its size, the gap in r²SCAN is typically 20 to 40% too narrow, by our tests, and can be under half the real one."]}, "run_times": {"this_property": ["Our DFT code, r²SCAN single point (14 atoms, 36 k-points): 13 s on 4 vCPUs (AMD EPYC).", "Our DFT code, HSE06 single point with band energies (14 atoms, 48 k-points, bands at 1 k-point): 6.0 min on 16 vCPUs (AMD EPYC).", "Our DFT code, HSE06 single point (14 atoms, 48 k-points): 3.4 min on 16 vCPUs (Intel Xeon).", "Our DFT code, r²SCAN single point with band energies (14 atoms, 72 k-points, bands at 4 k-points): 12 s on 16 vCPUs (Intel Xeon).", "Our DFT code, r²SCAN DFPT Γ-point phonons, permittivity and Born charges with their ground state (14 atoms, 128 k-points, further k-points of its own for the field's response): 6.6 min on 16 vCPUs (AMD EPYC).", "pydefect, finite-size charge corrections, 12 runs: 2 to 3 s each on 4 vCPUs (AMD EPYC), summing to 32 s.", "Its runs, timed or not, include those on the perfect crystal, and any on an element, but not those behind its hull of competing phases."]}}